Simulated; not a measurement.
{"subject": "Segregation of N to the coincidence interface of Ir(111) with β-Si3N4(0001)", "series": ["Guests at the coincidence interface of Ir(111) with β-Si3N4(0001), in which the guest changes", "N at the interfaces of Ir (fcc), in which the other material or the faces that meet changes"], "method": "Plane-wave PAW r²SCAN, at a cutoff of 570 eV, with no spin–orbit coupling, zero-point energy or entropy. The periodic cell has 293 sites and one guest for every 1.60 nm² of the interface, 13.6 Å from its images. Its size is fixed, and its second interface, whose atoms are held, is 10.9 Å away across the Ir. The learned potential PET-MAD proposed forms at the interface from 148 starts, and from more in a second search. r²SCAN relaxed 8 of those forms, mostly the likeliest to be lowest. The perfect crystal, in a cell of 108 sites, was searched likewise. The starts had the guest both on sites and in holes, and an atom that it replaces goes to the perfect crystal. A guest beside a vacancy wasn't tried, and a large one may lie lower there. Nor was it tried on the sites of the Si3N4 or inside that, where it may lie lower. Relaxations ran to 0.015 eV/Å, looser than the program's default, on 2 k-points with a Gaussian smearing of 0.25 eV. Each energy is a single point on 16 k-points, at a smearing of 0.15 eV, with a search for lower electronic states, extrapolated to no smearing. In those the program solves a few k-points and interpolates to the rest, which isn't its default, and the search's trials take a coarser mesh. The other cells' meshes are about as dense. The other methods are such single points on r²SCAN's lowest structures, scaled to their own volume of Ir: PBEsol (480 eV, lengths × 0.9959) and RPBE (480 eV, lengths × 1.011). Neighbours are an element's atoms up to 1.25 times as far as its nearest. A segregation energy is a form's energy less that of the guest's lowest form in the perfect crystal, so a negative one means that the interface binds it. Whether the guest would dissolve or precipitate isn't tested.", "known_errors": "In our tests on 6 cases at interfaces, twice the area moved the lowest segregation energy by 0.04 eV on average (8% of the mean size, and at most 0.11 eV), and the change in the work of separation by 0.07 eV on average (8% of the mean size, and at most 0.18 eV). Harder searches on other potentials found a form over 0.05 eV lower, in the bulk or at the interface, in none of 20 random cases, and on the faces in 4 of 20. None of those tests had a compound wire or SiO2. ", "lab_check": "Too few measurements could be compared to pass or fail our segregation energies at interfaces. Against the only one, a loosely measured enthalpy at Al's interface with Al₂O₃, r²SCAN bound the guest too weakly, by 57% of the measured size.", "clean_interface": {"method": "r²SCAN", "surface_cells_of_wire_and_partner": [25, 3], "angle_between_their_shortest_lattice_vectors_deg": 30.0, "wire_strain_percent": 0, "partner_principal_strains_percent": [3.2, 3.2], "wire_thickness_A": 10.9, "partner_thickness_A": 12.0, "wire_atoms_in_a_full_layer": 25, "wire_atoms_added_at_the_interface": 0, "wires_outer_layers": [{"atoms": 25, "spacing_from_the_partners_first_layer_A": 2.03}], "pairs_across_the_interface": {"Ir-N": {"shortest_A": 2.04, "within_2.54_A": {"pairs_per_nm2": 9.4, "mean_A": 2.15}}, "Ir-Si": {"shortest_A": 2.26, "within_3.02_A": {"pairs_per_nm2": 13.7, "mean_A": 2.55}}}, "work_of_separation_J_m2": 2.36, "work_of_parting_one_layer_within_the_wire_J_m2": 4.24, "found_by": "learned potentials' searches over translations and the number of the wire's atoms, with the lowest forms relaxed in r²SCAN. The orientation and termination were chosen, and the interface was kept sharp."}, "doubts": ["Some of these results are doubtful; see the notes after them."], "in_the_perfect_crystal": [{"form": "interstitial", "r²SCAN": {"nearest_site_of_the_clean_cell_A": 1.66, "guest_to_neighbours_A": {"Ir": [1.9, 1.9, 1.9, 1.9]}, "guest_Voronoi_volume_A3": 10.3, "largest_move_of_the_host_A": 0.24, "guest_Bader_charge_e": -0.93, "guest_Hirshfeld_moment_muB": 0.0}, "PBEsol": {"guest_Hirshfeld_moment_muB": 0.0}, "RPBE": {"guest_Hirshfeld_moment_muB": 0.0}}, {"form": "in place of Ir", "r²SCAN": {"site_without_the_guest": {"neighbours": "12 Ir at a mean 2.72 Å", "Voronoi_volume_A3": 14.2}, "guest_off_that_site_A": 1.07, "guest_to_neighbours_A": {"Ir": [1.96, 1.96, 1.96]}, "guest_Voronoi_volume_A3": 13.2, "largest_move_of_the_host_A": 0.06, "guest_Bader_charge_e": -0.76, "guest_Hirshfeld_moment_muB": 0.0, "above_the_lowest_eV": 0.93}}], "at_the_interface": [{"form": "interstitial, 0.8 Å from the plane, towards the Si3N4", "such_places_per_nm2": 0.62, "r²SCAN": {"nearest_site_of_the_clean_cell_A": 1.62, "guest_to_neighbours_A": {"N": [1.25]}, "guest_Voronoi_volume_A3": 14.1, "largest_move_of_the_host_A": 1.09, "guest_Bader_charge_e": -0.3, "guest_Hirshfeld_moment_muB": 0.0, "segregation_energy_eV": -2.6}, "PBEsol": {"guest_Hirshfeld_moment_muB": 0.0}, "RPBE": {"guest_Hirshfeld_moment_muB": 0.0}}, {"form": "off its site, 0.4 Å from the plane, with one Ir site (the tightest) left empty 1.5 Å away", "such_places_per_nm2": 0.62, "r²SCAN": {"site_without_the_guest": {"neighbours": "1 Si at a mean 2.26 Å, 9 Ir at a mean 2.67 Å and 2 N at a mean 2.92 Å", "Voronoi_volume_A3": 13.4}, "guest_off_that_site_A": 1.54, "guest_to_neighbours_A": {"Si": [1.71], "Ir": [1.9, 1.92]}, "guest_Voronoi_volume_A3": 13.1, "largest_move_of_the_host_A": 0.24, "guest_Bader_charge_e": -1.36, "guest_Hirshfeld_moment_muB": 0.0, "segregation_energy_eV": -2.42}}, {"form": "interstitial, on the plane", "such_places_per_nm2": 0.62, "r²SCAN": {"nearest_site_of_the_clean_cell_A": 1.58, "guest_to_neighbours_A": {"Si": [1.74], "Ir": [1.96, 1.98, 2.03]}, "guest_Voronoi_volume_A3": 10.5, "largest_move_of_the_host_A": 0.31, "guest_Bader_charge_e": -1.41, "guest_Hirshfeld_moment_muB": 0.0, "segregation_energy_eV": -2.38}}, {"form": "interstitial, 0.2 Å from the plane, towards the Si3N4", "such_places_per_nm2": 0.62, "r²SCAN": {"nearest_site_of_the_clean_cell_A": 1.96, "guest_to_neighbours_A": {"Ir": [1.97, 1.98, 2.02], "Si": [2.58, 2.84, 2.97]}, "guest_Voronoi_volume_A3": 13.4, "largest_move_of_the_host_A": 0.07, "guest_Bader_charge_e": -0.81, "guest_Hirshfeld_moment_muB": 0.0, "segregation_energy_eV": -2.31}}, {"form": "interstitial, on the plane", "such_places_per_nm2": 0.62, "r²SCAN": {"nearest_site_of_the_clean_cell_A": 1.68, "guest_to_neighbours_A": {"Si": [1.77], "Ir": [1.97, 2.04, 2.05]}, "guest_Voronoi_volume_A3": 10.7, "largest_move_of_the_host_A": 0.31, "guest_Bader_charge_e": -1.4, "guest_Hirshfeld_moment_muB": 0.0, "segregation_energy_eV": -2.18}}, {"form": "in place of Ir, 0.2 Å from the plane", "such_places_per_nm2": 0.62, "r²SCAN": {"site_without_the_guest": {"neighbours": "1 Si at a mean 2.27 Å, 9 Ir at a mean 2.69 Å and 2 N at a mean 3.00 Å", "Voronoi_volume_A3": 13.8}, "guest_off_that_site_A": 1.48, "guest_to_neighbours_A": {"Si": [1.73], "Ir": [1.93, 1.98]}, "guest_Voronoi_volume_A3": 12.9, "largest_move_of_the_host_A": 0.23, "guest_Bader_charge_e": -1.35, "guest_Hirshfeld_moment_muB": 0.0, "segregation_energy_eV": -1.77}}, {"form": "in place of Ir, 1.4 Å from the plane (the roomiest site)", "such_places_per_nm2": 0.62, "r²SCAN": {"site_without_the_guest": {"neighbours": "9 Ir at a mean 2.67 Å, 3 N at a mean 3.32 Å and 2 Si at a mean 3.48 Å", "Voronoi_volume_A3": 16.7}, "guest_off_that_site_A": 1.3, "guest_to_neighbours_A": {"Ir": [1.9, 2.01, 2.05, 2.08]}, "guest_Voronoi_volume_A3": 13.9, "largest_move_of_the_host_A": 0.52, "guest_Bader_charge_e": -0.83, "guest_Hirshfeld_moment_muB": 0.0, "segregation_energy_eV": -0.86}}], "lowest_form": {"segregation_energy_eV": {"r²SCAN": -2.6, "PBEsol": -2.89, "RPBE": -2.62}, "agreement": "The methods agree on the sign. In r²SCAN, PBEsol and RPBE the interface binds the guest. They span 0.29 eV, or 10% of the largest."}, "cohesion": {"method": "The cell is parted between its two materials by 13 Å of vacuum, with a dipole correction, and relaxed. The change in the work of separation is the guest's energy on the faces less that in its lowest form at the interface (Rice and Wang's measure), so a positive one strengthens it and a negative one embrittles it. This is ideal brittle parting, with no plasticity, and it matters only as far as the guest gathers there. r²SCAN relaxed 4 of the potential's forms on the faces. The two materials stay joined at the cell's second interface.", "lab_check": "This sort missed its lab check, of the sign of a guest's effect on adhesion. With the guest in the lowest form that counted on either face, r²SCAN (in some cases r²SCAN+rVV10) had the right sign in 12 of 13 cases where it lowers a measured adhesion, and in 6 of 11 where it raises one (3 of 11 before we found values on oxides' faces unsound, and stopped counting them). With the guest kept on the wire's face those were 9 of 13 and 9 of 11. Most of the measurements are loose, and a bare face can be far more reactive than a real one.", "doubts": ["Some of these results are doubtful; see the notes after them."], "with_the_guest_on_the_face_of_the_wire": {"form": "added, 1.1 Å beyond the outermost plane of the face of Ir", "r²SCAN": {"guest_to_neighbours_A": {"Ir": [1.94, 1.94, 1.94]}, "largest_move_of_the_host_A": 0.11, "guest_Bader_charge_e": -0.8, "guest_Hirshfeld_moment_muB": 0.0, "change_in_work_function_eV": 0.01, "segregation_energy_eV": -3.01}, "PBEsol": {"guest_Hirshfeld_moment_muB": 0.0}, "RPBE": {"guest_Hirshfeld_moment_muB": 0.0}}, "with_the_guest_on_the_face_of_the_other_material": {"form": "added, 0.7 Å beyond the outermost plane of the face of Si3N4", "r²SCAN": {"guest_to_neighbours_A": {"N": [1.17]}, "largest_move_of_the_host_A": 1.33, "guest_Bader_charge_e": -0.42, "guest_Hirshfeld_moment_muB": 0.35, "change_in_work_function_eV": 0.05, "segregation_energy_eV": -1.71}, "PBEsol": {"guest_Hirshfeld_moment_muB": 0.3}, "RPBE": {"guest_Hirshfeld_moment_muB": 0.3}}, "notes_on_the_results": {"doubts": ["So its faces are metastable, and the value of a guest that disturbs them is unsure by up to about 0.8 eV.", "The bare Si3N4 is rough and soft. "]}}, "structure": {"about": "The lowest form at the interface, relaxed in r²SCAN, in Å, from the guest outwards. The interface is normal to z.", "cell": [[13.593, 0.0, 0.0], [-6.797, 11.772, 0.0], [-0.662, -0.207, 22.904]], "atoms": "N 0.00 0.00 0.00; N -1.24 0.14 0.06; Ir 0.57 -0.14 -1.84; Si -1.93 -0.29 1.65; Ir -2.09 -0.07 -1.81; N 0.70 2.26 1.50; N -1.24 -1.89 1.69; Si -0.70 -2.75 0.25; N 1.03 -2.80 0.28; Ir -0.65 2.24 -1.95; Si 0.00 3.14 0.14; Ir -0.79 -2.41 -2.01; N -1.34 0.68 2.98; N 3.08 1.46 -0.27; Si 2.49 2.02 1.41; Ir 2.03 2.20 -1.86; Ir 1.85 -2.57 -1.68; Ir 3.21 -0.19 -1.59; Si -0.32 2.16 2.94; N 3.12 -1.44 1.66; Si 2.04 -2.85 1.62; N -3.66 -0.32 1.54; Si -0.69 -2.69 3.11; Ir -0.74 0.65 -4.11; N 2.90 1.12 2.90; N 1.07 -2.81 3.09; Si 4.12 -1.27 0.26; N -1.60 4.06 0.20; Ir 0.63 -1.69 -4.09; Ir -3.42 2.26 -1.88; Ir 1.97 0.65 -4.10; Ir -3.50 -2.40 -1.75; N -1.54 -4.38 0.25; N -3.72 -2.79 0.27; N -3.58 2.49 1.63; Si -3.26 3.40 0.18; Si 3.64 -0.50 3.02; Si -1.87 -0.15 4.46; N 0.80 4.76 0.34; N -1.36 3.63 2.93; Ir -2.15 -1.67 -4.07; N 0.65 2.12 4.40; N -1.16 -1.78 4.52; Si -4.32 -1.95 1.61; Ir 0.78 4.60 -1.86; Si -4.66 1.12 1.54; N 3.19 3.63 1.44; Ir 0.66 3.02 -4.07; Ir -4.86 -0.08 -1.79; Ir 0.65 -4.93 -1.84; Ir -2.02 4.54 -1.91; Ir -3.47 0.64 -4.04; Ir 3.29 -1.70 -3.90; Si 2.42 1.97 4.39; Ir 4.67 2.17 -1.58; N -1.43 -4.30 3.07; Ir -2.09 2.99 -4.10; N 3.10 -4.27 1.53; Ir -2.03 -4.79 -1.84; Si -3.13 3.42 3.02; Si -3.37 -4.45 0.18; N 3.11 -1.34 4.48; Si 2.07 4.98 1.58; Si -0.28 -5.64 0.24; Ir 4.69 -2.62 -1.77; Si 2.09 -2.80 4.49; N 5.68 -0.35 0.22; N -3.87 -2.83 3.07; Si -0.75 5.66 0.16; N -3.64 -0.33 4.46; N -5.68 1.14 0.12; Ir -0.72 -4.04 -4.10; N 5.14 -2.76 0.41; N 0.65 -5.57 1.70; N 1.10 5.03 3.04; Ir 3.37 4.59 -1.93; Ir 1.98 -4.04 -4.06; N -1.36 0.71 5.88; Ir 3.35 3.01 -4.09; Si -0.66 5.28 3.03; Ir 3.33 -4.85 -1.92; N 5.41 -0.32 3.00; Ir 4.67 0.65 -4.06; Si -0.33 2.16 5.86; Ir 5.96 -0.19 -1.92; Si -3.20 -4.46 3.05; N -3.65 2.56 4.45; Ir -0.72 -0.93 -6.28; N -4.24 4.81 0.25; Si 4.79 -3.94 1.67; Ir -4.81 -1.67 -4.00; Ir 0.63 1.45 -6.28; Si -0.37 -5.70 3.08; N 3.14 3.59 4.42; N -5.67 1.12 3.00; Si 2.35 -5.89 1.56; Si -0.67 -2.64 5.96; Si -4.69 1.11 4.45; Si -4.37 -1.95 4.49; N 2.90 1.11 5.86; Ir 2.01 -0.91 -6.26; N 1.10 -2.79 5.93; Ir -3.45 -4.03 -4.04; Ir -6.13 2.22 -1.75; Ir -2.10 1.44 -6.29; Ir -0.72 5.37 -4.09; Ir -4.75 4.63 -1.76; N 3.14 -4.24 4.48; Si 6.68 -1.87 0.22; N 5.36 -3.13 3.12; Ir -4.83 3.02 -4.02; Si 3.64 -0.51 5.92; N -1.38 3.60 5.86; N -3.89 5.03 3.02; Si 2.10 5.02 4.46; Ir 2.01 5.37 -4.09; Ir 0.65 -3.28 -6.29; Ir -3.47 -0.92 -6.30; Ir 3.35 1.46 -6.30; N 0.65 -5.71 4.51; Ir -0.74 3.80 -6.25; Si 6.46 -1.76 3.09; Ir -2.10 -3.25 -6.28; Ir 4.69 -4.05 -4.06; Ir -6.19 0.65 -4.03; N -1.39 -4.26 5.97; Ir 6.04 -1.72 -4.07; Si -3.15 3.41 5.89; Ir -3.45 5.35 -4.03; Si -1.89 -0.15 7.32; Si -7.45 1.34 0.19; Ir 1.99 3.80 -6.30; N -3.89 -2.83 5.92; N 0.66 2.14 7.30; N -1.15 -1.77 7.39; Si 2.42 -5.87 4.46; Si 4.90 -4.04 4.52; Ir 3.34 -3.25 -6.29; N 1.11 5.04 5.90; Ir 4.68 -0.91 -6.24; N -3.68 -5.30 4.50; Si -0.66 5.22 5.90; N 7.53 -1.85 1.70; Si 2.42 1.96 7.32; Ir 6.10 -4.88 -1.83; N 5.68 -5.43 1.69; Ir -4.81 1.44 -6.28; N 5.41 -0.32 5.95; Ir 7.42 -2.49 -1.86; Si -3.15 -4.44 5.94; Ir -3.47 3.79 -6.26; N 3.14 -1.38 7.36; Si -7.44 1.29 3.04; Si 2.10 -2.81 7.35; N -3.66 -0.33 7.38; Si -0.35 -5.70 5.95; N -5.69 1.13 5.90; N -7.94 2.17 1.63; Ir -0.74 -5.65 -6.28; Ir 0.64 -0.14 -8.47; N -3.66 2.55 7.32; Ir 1.97 -5.63 -6.25; N 5.43 -3.20 5.95; N -3.89 5.03 5.89; Ir -2.08 -0.15 -8.44; Ir 4.72 3.79 -6.26; N 3.15 3.58 7.36; Si -4.38 -1.96 7.35; Si -4.71 1.13 7.35; Ir 6.07 1.44 -6.23; Ir -0.73 2.28 -8.51; N -1.36 0.73 8.71; Ir -0.72 -2.48 -8.46; N 7.46 -1.77 4.52; Si 6.46 -1.75 5.96; Si -0.38 2.17 8.73; Ir -7.54 2.97 -3.93; Ir -7.61 4.51 -1.78; Ir 2.00 2.26 -8.51; N 3.15 -4.24 7.39; Ir -6.18 5.34 -4.00; Ir 3.32 -0.11 -8.48; Si 2.11 5.03 7.33; N 5.65 -5.66 4.48; N -7.90 4.65 0.25; Ir 1.96 -2.49 -8.62; Si -0.70 -2.65 8.86; N 2.85 1.02 8.77; N 1.05 -2.90 8.76; Ir 6.04 -3.28 -6.28; N 0.64 -5.71 7.39; N -7.94 2.15 4.48; Ir 7.43 -4.05 -4.07; Ir -3.44 2.20 -8.50; N -1.38 3.59 8.71; Si -8.62 3.79 1.53; Ir -6.19 3.79 -6.24; Ir -3.43 -2.50 -8.60; Si 3.64 -0.57 8.86; Si -7.46 1.30 5.93; Ir 4.70 -5.63 -6.28; Ir 0.59 4.55 -8.50; Si 2.42 -5.87 7.33; Ir 7.42 -0.92 -6.24; Ir -4.80 -0.16 -8.48; Si 4.93 -4.07 7.38; Ir 0.63 -4.84 -8.46; N -3.66 -5.29 7.38; N -8.17 4.62 3.02; Ir -2.04 4.56 -8.51; Si -3.11 3.44 8.75; N -3.78 -2.82 8.76; Ir -2.08 -4.83 -8.45; Ir 4.73 2.26 -8.48; Ir 4.66 -2.48 -8.47; N -1.39 -4.25 8.96; N 1.08 5.05 8.71; Si -0.66 5.16 8.75; Ir 3.37 4.62 -8.44; Ir 8.83 -4.84 -1.84; Ir 3.32 -4.84 -8.43; Si -1.84 -0.04 10.18; Ir 6.06 -0.13 -8.43; Si -3.13 -4.46 8.86; N 0.56 2.22 10.15; N 5.41 -0.33 8.94; Si -8.68 3.77 4.45; N -1.23 -1.70 10.25; Si -0.35 -5.66 8.86; Si 2.24 1.86 10.16; N -5.74 1.23 8.80; Ir -0.70 0.71 -10.57; N 7.46 -1.75 7.39; N 3.06 -1.59 10.10; Ir -6.15 2.24 -8.45; Ir -4.83 4.57 -8.45; N -3.65 -0.12 10.12; N -3.88 5.00 8.72; Si 2.12 -3.01 10.13; N 5.64 -5.69 7.33; N 5.53 -3.23 8.81; Ir 2.02 0.69 -10.68; Ir 0.57 -1.62 -10.80; N -3.53 2.59 10.16; N -7.97 2.16 7.36; N -8.18 4.63 5.90; N 2.97 3.50 10.11; Ir -8.86 5.37 -4.04; Si -4.22 -1.84 10.14; Si 6.51 -1.74 8.88; Ir -2.08 -1.85 -10.87; Ir -3.42 0.54 -10.67; Ir 7.43 -5.62 -6.28; Ir 0.64 3.01 -10.82; N 9.80 -5.32 1.62; Ir 8.78 -3.25 -6.27; Si -4.71 1.35 10.18; Ir 3.38 -1.58 -10.73; Ir -0.73 -4.06 -10.62; Ir -2.11 3.01 -10.81; Ir 6.04 -4.84 -8.50; N 3.32 -4.36 10.13; Si 1.98 5.03 10.18; Ir 7.42 -2.50 -8.46; Ir 4.74 0.67 -10.61; Ir 3.44 3.10 -10.68; Si -7.52 1.33 8.87; Ir 1.85 -3.99 -10.88; N 0.74 -5.68 10.25; N -5.91 -1.73 10.12; Ir -4.93 -1.73 -10.72; Si -8.68 3.78 7.34; Ir 1.94 5.37 -10.57; Ir -3.48 -4.14 -10.78; Si 2.49 -5.98 10.18; Ir -4.81 2.96 -10.67; Ir -0.73 5.38 -10.82; N -3.69 -5.38 10.25; Si 5.12 -4.18 10.19; Ir -6.19 0.63 -10.60; Ir 4.58 -4.03 -10.66; Ir 6.04 -1.67 -10.59; Ir -3.43 5.32 -10.56; Ir -7.52 4.61 -8.61; N -8.23 4.73 8.75; N 5.61 -5.83 10.16; Ir 8.79 -4.82 -8.47; N -8.11 2.34 10.11; Ir 10.15 -5.60 -6.26; Ir -7.44 2.93 -10.73; Ir -6.08 5.37 -10.81; Ir 7.38 -4.03 -10.67; Si -8.85 3.87 10.13; Ir -8.76 5.45 -10.86"}, "notes_on_the_results": {"doubts": ["In its lowest form at the interface one Si atom has moved by 1.1 Å. "]}, "run_times": ["relaxations with the learned potential PET-MAD, which propose the guest's sites, 4 runs (108 to 293 atoms): 73 to 1,643 s each on 16 vCPUs (AMD EPYC, Intel Xeon).", "r²SCAN relaxation, 3 runs (108 to 109 atoms): 135 to 290 s each on 8 vCPUs (AMD EPYC).", "r²SCAN single point, with a search for lower electronic states, in the DFT code (108 atoms): 302 s on 16 vCPUs (AMD EPYC).", "r²SCAN single point, with a search for lower electronic states, in the DFT code, 9 runs (109 to 294 atoms): 39 to 166 s each on one H200.", "r²SCAN single point, with a search for lower electronic states, in the DFT code, 6 runs (108 to 294 atoms): 45 to 331 s each on one H100.", "PBEsol stresses of the perfect crystal, for its lattice, in the DFT code (1 atoms): 5 s on 16 vCPUs (AMD EPYC).", "PBEsol single point, with a search for lower electronic states, in the DFT code, 4 runs (109 to 294 atoms): 26 to 152 s each on one H100.", "PBEsol single point, with a search for lower electronic states, in the DFT code, 3 runs (108 to 293 atoms): 21 to 77 s each on one H200.", "RPBE stresses of the perfect crystal, for its lattice, in the DFT code (1 atoms): 5 s on 16 vCPUs (AMD EPYC).", "RPBE single point, with a search for lower electronic states, in the DFT code, 4 runs (108 to 293 atoms): 22 to 73 s each on one H200.", "r²SCAN relaxation, 4 runs (293 to 294 atoms): 17 to 34 s each on one H200.", "r²SCAN relaxation, 8 runs (293 to 294 atoms): 504 to 769 s each on 16 vCPUs (AMD EPYC, Intel Xeon).", "r²SCAN relaxation, 8 runs (293 to 294 atoms): 21 to 120 s each on one H100.", "RPBE single point, with a search for lower electronic states, in the DFT code, 3 runs (294 atoms): 55 to 162 s each on one H100."]}